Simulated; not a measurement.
{"formula": "CaCl2·6H2O", "space_group": "P321", "property": "Seebeck coefficient against doping and temperature", "of": {"carriers": "holes"}, "method": {"name": "Boltzmann equation at a constant relaxation time, on HSE06's bands with spin–orbit coupling, as our own script fitted them to its levels and r²SCAN's", "program": "The DFT code and BoltzTraP2 26.3.1", "known_error": "In our only tests with gaps over 1 eV in r²SCAN, on three oxides and TiCoSb, whose gaps reach 2.2 eV, it fell short of all 14 measured coefficients, typically by a third."}, "notes": ["BoltzTraP2 interpolated the bands from 78 k-points that symmetry leaves distinct, and misses further points near the edges by about 2 meV.", "Each mass is that of one parabolic band with as many holes and the same conductivity or Seebeck coefficient.", "While one sign of carrier conducts, the coefficient depends on how the relaxation time changes with energy, and not on its length. The second set of values has scattering in proportion to the density of states, which in doped crystals missed measurements by more, nearly always falling short, and sometimes had the wrong sign.", "Doping only moves the Fermi level in the static crystal's bands, which is crude at 10²¹ per cm³. Phonon drag and polarons are left out, and whether the crystal can be so doped or so heated isn't calculated.", "The remaining notes are on the crystal's structure and ground state.", "The gap in r²SCAN+rVV10 is typically 20 to 30% too narrow, by our tests."], "caution": "Some of these results are doubtful; see the notes after them.", "values": {"net_doping_per_cm3": [1e+18, 1e+19, 1e+20, 1e+21], "seebeck_coefficient_microvolt_per_K": {"300 K": [701, 502, 306, 124], "600 K": [766, 567, 369, 172], "900 K": [791, 593, 394, 194]}, "seebeck_coefficient_with_scattering_by_density_of_states_microvolt_per_K": {"300 K": [651, 454, 262, 107], "600 K": [754, 556, 359, 175], "900 K": [793, 594, 396, 201]}, "seebeck_coefficient_by_axis_microvolt_per_K": {"a": {"300 K": [644, 446, 249, 73], "600 K": [703, 504, 306, 106], "900 K": [742, 544, 346, 150]}, "c": {"300 K": [704, 506, 309, 126], "600 K": [768, 569, 371, 173], "900 K": [792, 594, 396, 195]}}, "conductivity_over_relaxation_time_1e18_per_ohm_m_s": {"300 K": [0.012, 0.12, 1.2, 11], "600 K": [0.01, 0.1, 1.0, 9.7], "900 K": [0.0092, 0.092, 0.91, 8.7]}, "conductivity_over_relaxation_time_by_axis_1e18_per_ohm_m_s": {"a": {"300 K": [0.00098, 0.0097, 0.091, 0.55], "600 K": [0.00052, 0.0052, 0.05, 0.37], "900 K": [0.00035, 0.0035, 0.034, 0.27]}, "c": {"300 K": [0.034, 0.34, 3.4, 31], "600 K": [0.03, 0.3, 3.0, 28], "900 K": [0.027, 0.27, 2.7, 25]}}, "fermi_level_below_the_valence_band_top_eV": {"300 K": [-0.15, -0.09, -0.03, 0.06], "600 K": [-0.35, -0.23, -0.11, 0.03], "900 K": [-0.57, -0.39, -0.21, -0.01]}, "conductivity_mass_in_electron_masses": {"300 K": [2.3, 2.3, 2.4, 2.6], "600 K": [2.7, 2.7, 2.7, 2.9], "900 K": [3.1, 3.1, 3.1, 3.3]}, "seebeck_mass_in_electron_masses": {"300 K": [5.0, 5.0, 5.0, 4.7], "600 K": [4.1, 4.1, 4.1, 3.7], "900 K": [3.3, 3.3, 3.3, 3.0]}, "highest_power_factor_over_relaxation_time_1e10_W_per_m_K2_s": {"300 K": 18, "600 K": 29, "900 K": 32}, "doping_at_that_power_factor_per_cm3": {"300 K": 6e+20, "600 K": 9e+20, "900 K": 1e+21}, "seebeck_coefficient_at_that_power_factor_microvolt_per_K": {"300 K": 161, "600 K": 182, "900 K": 194}, "gap_of_these_bands_eV": 6.44}, "structure": {"cell": {"a": 7.796, "c": 3.835}, "sites": [["Ca", "1a", 0, 0, 0], ["O", "3e", 0.3126, 0, 0], ["O", "3f", 0.7867, 0, 0.5], ["H", "6g", 0.0997, 0.4374, 0.8975], ["H", "6g", 0.1137, 0.7674, 0.4731], ["Cl", "2d", "1/3", "2/3", 0.5659]], "relaxed_in": "r²SCAN+rVV10", "starting_structure": "a measured one from the Crystallography Open Database"}, "ground_state": {"method": "r²SCAN+rVV10", "program": "dft", "energy_above_hull_meV_per_atom": 0, "magnetic_order": "none"}, "notes_on_the_results": {"notes": ["The bands are r²SCAN's, corrected by a fit to HSE06's own levels at 42 k-points. Near the edges the fit misses a point that is left out of it by about 2 meV, on average.", "The bands have a gap of 6.44 eV, against a gap of 5.56 eV in r²SCAN with spin–orbit coupling.", "Within 0.3 eV of their top, the valence bands have maxima at Γ (one valley), at K (2 valleys, in one spin–orbit branch, 0.07 eV lower) and at K (one valley, in one spin–orbit branch, 0.07 eV lower). Valleys with a barrier of under 15 meV between them count as one. Where the coupling parts the spins, a valley that is named for a point may lie beside it.", "The values without an axis are for grains of all orientations side by side. It can conduct under 5% as well in the plane of a and b as it does at best, so the coefficient there is of little use.", "The highest power factor is sought among the dopings of 10¹⁷ to 10²¹ per cm³ that give the coefficient the carriers' own sign, and leave the Fermi level within 0.5 eV of the gap. At 900 K it is still rising at one of those limits."]}, "run_times": {"this_property": ["r²SCAN single point, 2 runs (21 atoms): 7 s (45 k-points) and 17 s (250 k-points) on 4 vCPUs (AMD EPYC).", "r²SCAN single point with band energies (21 atoms, 45 k-points, bands at 65 k-points): 8 s on 16 vCPUs (AMD EPYC).", "r²SCAN single point with band energies (21 atoms, 45 k-points, bands at 3 k-points): 9 s on 4 vCPUs (AMD EPYC).", "r²SCAN+SOC single point with band energies, 4 runs (21 atoms, 45 k-points): from 7 s (bands at 4 k-points) to 26 s (bands at 68 k-points) on 16 vCPUs (AMD EPYC), summing to 60 s.", "Gaussian-process model of a hybrid's correction to the bands, 3 runs: 2 s each on 4 vCPUs (AMD EPYC), summing to 6 s.", "HSE06+SOC single point with band energies, 2 runs (21 atoms, 36 k-points, light settings): 2.6 min (bands at 14 k-points) and 3.4 min (bands at 18 k-points) on 16 vCPUs (AMD EPYC).", "BoltzTraP2, band interpolation and Boltzmann transport (21 atoms, 18 bands, 78 irreducible k-points): 10 s on 4 vCPUs (AMD EPYC).", "BoltzTraP2, band interpolation and search for valleys (21 atoms, 18 bands, 78 irreducible k-points): 3 s on 4 vCPUs (AMD EPYC).", "Together these used 2.0 vCPU-hours."]}}